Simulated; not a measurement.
{"formula": "VPt9In2", "space_group": "P4/mmm", "property": "Bader charges", "method": {"name": "r²SCAN, with Bader's analysis of the density", "program": "our DFT code", "known_error": "In our tests on over 100 crystals, our DFT code's and VASP's mean charges of an element differed by 0.01 e in the median, and by about 0.3 e at most, in perchlorates, where our DFT code's match a calculation with all the electrons."}, "notes": ["Sites are numbered by element in the order of the structure's list, and are given only where an element's atoms differ by 0.05 e or more.", "A Bader charge is not an oxidation state: in a salt it's usually smaller, and in an alloy it also counts how the atoms share the space.", "Our own script averages the atoms' charges, and gives any maximum of the density on a bond between two like atoms of a non-metal or metalloid to those atoms.", "Electrons between the atoms, as in an electride, count as an atom's unless the density has a maximum there.", "The values leave out spin–orbit coupling.", "The remaining notes are on the crystal's structure and ground state.", "r²SCAN can give a metal moments that are too large, or that the real one lacks, and can choose the wrong order."], "caution": "The crystal's structure or ground state is in some doubt; see the notes after the results.", "values": {"mean_charges_e": {"V": 1.45, "Pt": -0.41, "In": 1.12}, "charges_of_unlike_sites_e": {"Pt1": -0.37, "Pt2": -0.39, "Pt3": -0.43, "Pt4": -0.43}, "mean_basin_volumes_Å3": {"V": 9.1, "Pt": 17.1, "In": 12.8}}, "structure": {"cell": {"a": 3.971, "c": 11.937}, "sites": [["V", "1a", 0, 0, 0], ["Pt", "1c", 0.5, 0.5, 0], ["Pt", "2e", 0, 0.5, 0.5], ["Pt", "2h", 0.5, 0.5, 0.3285], ["Pt", "4i", 0, 0.5, 0.1561], ["In", "2g", 0, 0, 0.3314]], "relaxed_in": "r²SCAN", "starting_structure": "a calculated one from the Alexandria database"}, "ground_state": {"method": "r²SCAN", "program": "our DFT code", "energy_above_hull_meV_per_atom": 0, "magnetic_order": "antiferromagnetic", "kind_of_order_is_decided_in_this_method": false}, "notes_on_the_results": {"notes": ["The remaining notes are on the crystal's structure and ground state.", "The magnetic order is undecided, since the lowest states are too close to rank with confidence."]}, "run_times": {"this_property": ["Our DFT code, r²SCAN single point with Bader charges (24 atoms, 324 k-points, spin-polarised): 68 s on 16 vCPUs (AMD EPYC)."]}}